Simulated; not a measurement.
{"formula": "Rb4OsO4", "space_group": "I4/m", "property": "magnetic ordering temperature, exchange couplings and magnons", "method": {"name": "r²SCAN fit to collinear orders' energies, with a classical Monte Carlo", "program": "The DFT code and UppASD 6.0.2", "known_error": "On insulators in our tests, it came within a quarter of the measured ordering temperature for 8 of 17, and was mostly too high."}, "notes": ["These values belong to the calculated collinear order, which may well not be the real one, and another order would have others.", "The couplings are from the energies of collinear orders, with the relaxed crystal held. 12 runs were made, in cells of up to 36 atoms. The k-meshes have 15 to 32 points.", "The model leaves out anisotropy, which can hold a collinear order against a small gain.", "The Curie–Weiss temperature is much rougher than an ordering temperature, and can have the wrong sign where couplings compete.", "A coupling's neighbours are the number of such pairs that an atom of its first site has, on average.", "With the same couplings, quantum spins S would have mean-field and Curie–Weiss temperatures (S + 1)/S times as large as these classical ones.", "The values leave out spin–orbit coupling.", "The remaining notes are on the crystal's structure and ground state.", "With spin–orbit coupling a gap in r²SCAN is usually too narrow, so it needn't be nearer the real one than the gap without.", "The magnetic orders were compared without spin–orbit coupling, which is strong on Os, and can change which is lowest.", "r²SCAN can choose the wrong magnetic order, or give one to a crystal that really has none."], "caution": "Some of these results are doubtful; see the notes after them.", "values": {"neel_temperature_K": null, "mean_field_temperature_K": null, "curie_weiss_temperature_K": -18, "model_keeps_the_order": false, "magnon_bandwidth_meV": null, "mean_spins_with_what_they_induce_μB": {"Os": 2.0}, "chief_couplings": [{"pair": "Os–Os", "distance_Å": 5.68, "neighbours": 2, "spins": "opposed", "J_meV": -2.29}, {"pair": "Os–Os", "distance_Å": 6.41, "neighbours": 8, "spins": "half opposed", "J_meV": 0.01}, {"pair": "Os–Os", "distance_Å": 8.12, "neighbours": 4, "spins": "half opposed", "J_meV": -0.03}]}, "structure": {"cell": {"a": 8.12, "c": 5.68}, "sites": [["Rb", "8h", 0.2067, 0.4071, 0], ["Os", "2a", 0, 0, 0], ["O", "8h", 0.0709, 0.777, 0]], "relaxed_in": "r²SCAN", "starting_structure": "a calculated one from the Alexandria database"}, "ground_state": {"method": "r²SCAN", "program": "dft", "energy_above_hull_meV_per_atom": 0, "magnetic_order": "antiferromagnetic"}, "notes_on_the_results": {"notes": ["They are fitted to E = −Σ J e·e over pairs of unit vectors, so a positive J favours parallel spins. There are 3 couplings, out to 8.1 Å, which take in those of longer bonds. The fit misses the energies by 0.00 meV per spin, where those energies span 4.8 meV per spin.", "All of one atom's couplings add up to: Os +4.58 meV. In such a sum each counts as positive where it favours this order. In the model, parallel spins lie 4.6 meV per spin above this order, with the structure held.", "Cooled in UppASD, the model ends in a spiral or canted state, 0.07 meV per spin below this order. That gain is 2.9% of the cooled state's energy. In that state the Os–Os pairs at 6.41 Å that are opposed in this order have a mean cosine of 0.00, and the Os–Os pairs at 8.12 Å that are parallel in this order have a mean cosine of −1.00.", "In a classical Monte Carlo (UppASD) the cooled state orders at 4.3 K, against 18 K in mean field. Since that state isn't the collinear order that was calculated, neither of its temperatures is given as a value.", "The remaining notes are on the crystal's structure and ground state.", "Without a U, the gap in r²SCAN of a compound with moments on an open d shell can be several times too narrow."]}, "run_times": {"this_property": ["r²SCAN single point, 8 runs (spin-polarised): from 8 s (18 atoms, 32 k-points) to 26 s (36 atoms, 15 k-points) on 16 vCPUs, summing to 1.9 min.", "r²SCAN single point, 4 runs (18 atoms, 24 k-points, spin-polarised): 20 to 26 s each on 4 vCPUs (Intel Xeon), summing to 92 s.", "UppASD, classical Heisenberg Monte Carlo temperature scan with the model's ground state (2 spins and 14 couplings per cell, supercells of some thousands of spins): 21 s on 16 vCPUs (AMD EPYC).", "Together these used 42 vCPU-minutes."]}}